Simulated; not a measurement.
{"formula": "BaLa2Ni", "space_group": "R-3m", "property": "Bader charges", "method": {"name": "r²SCAN, with Bader's analysis of the density", "program": "our DFT code", "known_error": "In our tests on over 100 crystals, our DFT code's and VASP's mean charges of an element differed by 0.01 e in the median, and by about 0.3 e at most, in perchlorates, where our DFT code's match a calculation with all the electrons."}, "notes": ["A Bader charge is not an oxidation state: in a salt it's usually smaller, and in an alloy it also counts how the atoms share the space.", "Our own script averages the atoms' charges, and gives any maximum of the density on a bond between two like atoms of a non-metal or metalloid to those atoms.", "Electrons between the atoms, as in an electride, count as an atom's unless the density has a maximum there."], "caution": "The crystal's structure or ground state is in some doubt; see the notes after the results.", "values": {"mean_charges_e": {"Ba": 0.24, "La": 0.71, "Ni": -1.65}, "mean_basin_volumes_Å3": {"Ba": 50.7, "La": 38.2, "Ni": 28.8}}, "structure": {"cell": {"a": 4.206, "c": 30.55}, "sites": [["Ba", "3a", 0, 0, 0], ["La", "6c", 0, 0, 0.2153], ["Ni", "3b", 0, 0, 0.5]], "relaxed_in": "r²SCAN", "starting_structure": "a calculated one from the Alexandria database"}, "ground_state": {"method": "r²SCAN", "program": "our DFT code", "energy_above_hull_meV_per_atom": 104, "magnetic_order": "ferromagnetic", "kind_of_order_is_decided_in_this_method": false}, "notes_on_the_results": {"notes": ["The remaining notes are on the crystal's structure and ground state.", "The magnetic order is undecided, since a rougher run with opposed spins, which are slight within the atomic spheres, ended near or below parallel spins and wasn't followed up. DFT often gives a metal weak moments that the real one lacks, so this one's may not be real."]}, "run_times": {"this_property": ["Our DFT code, r²SCAN single point with Bader charges (4 atoms, 1,728 k-points, spin-polarised): 5.8 min on 16 vCPUs (Intel Xeon)."]}}